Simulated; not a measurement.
{"what": "The least recoil energy that knocks Hf off a surface, as in sputtering and in the ion step of plasma atomic layer etching", "surface": "bare amorphous HfO₂, then modified (O replaced by 2 Br: 3 in the cell, or 2.5 per nm²)", "kick": "It's given to the Hf atom, along the outward normal.", "series": "Other records change the material, its ending, the modifier, its coverage, the kicked atoms or the angle.", "method": "Born–Oppenheimer molecular dynamics in plane-wave PAW DFT, with r²SCAN in VASP, a cutoff of 400 eV and no dipole correction. It has Γ alone, Gaussian smearing of 0.08 eV, whose free energy it follows, and the PAW files Br, H, Hf_pv and O.", "search": "The kicked atoms are given one common velocity, and the rest start still, at 0 K. Velocity Verlet moves them on VASP's forces, with no thermostat and a time step that keeps each move under about 0.1 Å. As bonds stretch, the electrons are solved again from spin-polarised starts, and a lower state is taken. A trial near the threshold then goes back to about where that state became the lower. The energy that it still gains is added to the outward motion of the kicked atoms and their ligands. A trial ends once the leading atom has turned back, or has come clear, with whatever it carries, by 2.5 Å more than the covalent radii's sum and at least 4 Å, or by 0.8 Å less once it's over the whole slab and pulled by under 0.2 eV/Å. One that does neither in 1.6 ps or 700 steps, or that nears the slab's next image, counts as not leaving. One that is clear counts as leaving if it has energy to spare. That is its kinetic energy along the normal, less the binding that remains and the numerical drift of the total energy, of which a hot molecule, or one with atoms that weren't kicked, is charged only its rise's share. The binding comes from the slab and the fragment calculated apart, each neutral and as it stands. Kicks are tried until one that takes it off and one that doesn't lie within 6%. That assumes that a stronger kick never does less, which can fail where the atom runs into others or can take them with it.", "limits": "This is one site and one direction, and counts only the first flight. What leaves is taken to be neutral, and the electrons stay in their lowest state that was found. Their total spin is free to change, which a real flight may be too quick for, and would then cost more. There are no vibrations, which would spread the threshold, and no spin–orbit coupling, which would lower it for a heavy open-shell atom. It isn't the ion energy at which sputtering begins, since an ion passes on only part of its energy, and that has to be turned outwards.", "check_against_measurements": "Three thresholds in r²SCAN were checked against electron-beam damage. A threshold's largest part is the energy to free an atom, which was checked by 24 elements' cohesive energies, without zero-point or spin–orbit terms. In r²SCAN those are a mean of 0.36 eV (6%) off, and the differences between elements 0.51 eV (25%), of which 94% have the right sign. The three thresholds meet the marks that were set beforehand, and those differences miss theirs, of 20%. Neither check has a surface of this sort, so it's unchecked.", "slab": "Hf₂₈Br₆H₆O₅₆, over 119 Å². The slab was cut from a glass that the learned potential PET-MAD-S 1.6 quenched from the melt, and that r²SCAN+rVV10 relaxed to zero stress. Its lower part is held, and carries three split water molecules. That potential placed the water, and annealed the slab, and r²SCAN+rVV10 then chose among several forms. Of the surface before its modification: This is one patch of 1.2 nm² of one glass, whose sites differ from each other and from other patches'. The modified layer is the lowest, in r²SCAN+rVV10 in our DFT code, of those that learned potentials proposed after 5,851 trial structures. A plasma leaves a layer that is less ordered, and often thicker. Its lattice is r²SCAN+rVV10's, from our DFT code. Its free atoms were relaxed in r²SCAN in VASP, to a largest force of 0.03 eV/Å.", "threshold_in_r²SCAN": {"no_threshold": "The search was stopped unfinished, for want of computing time. A kick of 23.91 eV took the Hf off, as HfBr₂O. The threshold may be much lower."}, "the_kicked_atoms": {"about": "In r²SCAN, before the kick. Bonds are judged by distance, up to 1.25 times the covalent radii's sum, but none is counted between a compound's cations, and only one for an H on a non-metal. Bader's charges scatter by about 0.1 e between like atoms.", "kicked_mass_Da": 178.5, "depth_of_the_Hf_under_the_highest_atom_Å": 1.63, "bonds_to_the_rest_Å": {"Hf–O": [1.91, 1.93, 2.32, 2.45], "Hf–Br": [2.73, 2.78, 2.93]}, "in_the_way": "Going straight, a kicked Hf would pass 2.22 Å from Br 95. They're 2.73 Å apart at rest, and their covalent radii sum to 2.95. So it probably has to squeeze past, and the threshold may not be a measure of its bonds alone.", "Bader_charges_e": {"the_kicked_Hf": 2.45, "mean_of_the_atoms_that_hold_it": {"Br": -0.63, "O": -1.27}}, "the_slab's_gap_on_these_k_points_eV": 3.63}, "frozen_removal_energy": {"about": "The energy to take the kicked atoms far away with every atom frozen, theirs and the slab's, as single points on the r²SCAN structure. The slab and the free atoms are each neutral, and each the lowest that a few starting spins led to. The other methods start from r²SCAN's electronic states, and only rVV10 has long-range dispersion. Nothing relaxes, so it's more than a desorption energy.", "eV": {"r²SCAN": 21.29, "r²SCAN+rVV10": 21.6, "PBEsol": 21.35, "RPBE": 19.1, "HSE06": 21.33}, "the_methods": "agree that it costs energy", "spread_eV": 2.5, "spread_%_of_r²SCAN's": 11.7, "moments_in_r²SCAN_μB": {"free Hf": 2, "the slab that is left": 4.0}}, "trials_in_r²SCAN": [{"kick_eV": 23.91, "outcome": "HfBr₂O leaves", "after_fs": 440, "steps_calculated": 196, "highest_rise_Å": 7.51, "binding_that_remains_eV": 0.26, "spare_eV": 1.98, "gained_by_changes_of_spin_state_eV": 0.03, "drift_of_the_total_energy_%_of_the_kick": 3.3}, {"kick_eV": 25.22, "outcome": "HfBr₃O leaves, and is so stretched that it may come apart", "after_fs": 441, "steps_calculated": 226, "highest_rise_Å": 8.49, "kinetic_energy_along_the_normal_eV": 3.41, "binding_that_remains_eV": 0.98, "spare_eV": 2.12, "gained_by_changes_of_spin_state_eV": 0.02, "drift_of_the_total_energy_%_of_the_kick": 2.9}, {"kick_eV": 30.11, "outcome": "HfBr₂O leaves", "after_fs": 356, "steps_calculated": 207, "highest_rise_Å": 9.02, "kinetic_energy_along_the_normal_eV": 6.78, "binding_that_remains_eV": -0.1, "spare_eV": 6.69, "gained_by_changes_of_spin_state_eV": 0.08, "drift_of_the_total_energy_%_of_the_kick": 1.3}], "the_slowest_flight_that_left": {"about": "In r²SCAN, after the kick of 23.91 eV. The rise, the kinetic energy and the pull are along the normal, for the centre of mass of the kicked atoms with any ligands that hung on them, less any that have broken away. Their moment is that within the PAW spheres, which hold only part of it.", "columns": ["fs", "rise_Å", "kinetic_energy_eV", "the_cell's_potential_energy_eV", "pull_back_eV_per_Å", "moment_μB"], "rows": [[10.16, 0.51, 22.32, 1.44, 5.48, 0.0], [21.53, 1.05, 18.68, 3.97, 7.54, 0.0], [34.08, 1.58, 14.86, 5.94, 6.7, 0.0], [45.7, 2.02, 11.85, 7.51, 7.27, 0.0], [61.74, 2.54, 7.61, 10.09, 8.94, 0.0], [81.05, 3.01, 4.5, 12.54, -3.12, 0.0], [104.11, 3.52, 3.16, 14.35, 7.36, 0.0], [136.54, 4.03, 1.89, 15.47, 4.54, 0.0], [177.74, 4.51, 1.05, 15.45, 1.07, 0.0], [226.91, 5.03, 1.77, 14.45, -4.5, 0.0], [257.73, 5.51, 2.55, 14.95, 0.35, 0.0], [289.58, 6.02, 1.95, 16.25, 2.78, 0.01], [328.25, 6.51, 0.94, 15.84, 3.54, 0.0], [397.84, 7.0, 0.92, 16.02, -2.4, 0.0], [440.06, 7.51, 1.34, 15.42, 2.8, 0.0]], "hardest_pull_eV_per_Å": 9.01, "at_a_rise_of_Å": 2.61, "as_HfBr₂O_comes_clear": {"angle_from_the_normal_deg": 17, "kinetic_energy_of_its_sideways_motion_eV": 0.24, "kinetic_energy_of_its_rotation_and_vibration_eV": 2.88, "kinetic_energy_of_the_slab_eV": 3.59, "largest_move_of_an_atom_of_the_slab_Å": 2.09}}, "tests_of_the_method": {"The frozen removal energy in r²SCAN on a shifted 2×2 mesh": {"eV": 21.43, "difference_eV": 0.14, "difference_%": 0.7}}, "structure": {"about": "In Å, with atoms counted from 0.", "cell": [[11.045, 0.0, 0.0], [-0.301, 10.819, 0.0], [0.0, 0.0, 25.7]], "symbols": ["O", "O", "O", "Hf", "Hf", "O", "O", "O", "Hf", "O", "Hf", "Hf", "O", "O", "O", "O", "O", "Hf", "O", "Hf", "Hf", "O", "O", "O", "O", "O", "O", "Hf", "O", "O", "Hf", "O", "Hf", "Hf", "O", "Hf", "O", "O", "O", "Hf", "O", "H", "H", "O", "H", "H", "O", "H", "H", "O", "Hf", "O", "O", "O", "O", "O", "Hf", "Hf", "O", "O", "Hf", "O", "O", "Hf", "O", "O", "O", "O", "Hf", "O", "Hf", "O", "Hf", "O", "O", "O", "O", "Hf", "O", "Hf", "Hf", "Hf", "O", "O", "O", "Hf", "O", "O", "O", "Hf", "Br", "Br", "Br", "Br", "Br", "Br"], "positions": [[4.261, 1.958, 4.916], [9.528, 8.735, 4.066], [10.165, 4.413, 4.75], [1.026, 4.792, 4.981], [-0.088, 9.996, 4.558], [4.146, 7.474, 2.655], [6.901, 8.256, 4.61], [1.971, 3.436, 3.627], [3.057, 7.979, 4.209], [5.046, 4.194, 6.951], [2.333, 1.742, 4.914], [5.618, 2.347, 6.356], [9.872, 0.572, 5.287], [7.57, 2.533, 5.751], [1.544, 9.102, 3.87], [0.983, 5.385, 6.872], [2.018, 6.307, 4.3], [8.725, 8.243, 5.782], [9.403, 6.454, 6.39], [8.717, 4.309, 6.109], [5.617, 9.168, 6.042], [10.53, 9.066, 6.431], [4.279, 2.08, 8.061], [5.564, 0.263, 6.567], [1.72, 0.124, 5.932], [3.958, 7.954, 6.117], [6.887, 7.56, 6.973], [8.797, 1.012, 6.78], [7.66, 9.826, 6.836], [9.74, 2.813, 7.216], [-0.152, 6.857, 7.828], [7.726, 4.499, 7.956], [0.732, 10.249, 7.7], [0.517, 3.438, 7.92], [1.548, 3.061, 6.13], [6.206, 5.764, 7.69], [1.466, 8.172, 7.661], [6.846, 1.814, 8.203], [5.192, 9.052, 8.168], [3.387, 7.977, 8.179], [6.962, 5.309, 5.578], [6.879, 6.044, 4.958], [6.892, 8.544, 3.691], [1.034, 0.885, 3.479], [0.503, 1.544, 3.021], [2.618, 3.776, 3.006], [4.565, 9.685, 4.312], [4.377, 10.627, 4.22], [3.936, 6.808, 2.0], [4.212, 6.124, 8.305], [4.047, 4.003, 8.839], [9.399, 8.074, 8.789], [9.923, 0.153, 8.26], [10.326, 5.059, 8.647], [5.748, 4.289, 9.899], [2.814, 10.194, 8.559], [5.137, 0.3, 8.652], [7.388, 8.706, 8.717], [0.96, 1.437, 8.3], [3.91, 2.941, 11.016], [7.428, 3.122, 9.615], [-0.026, 3.11, 10.02], [0.434, 6.878, 9.897], [4.703, 4.862, 12.04], [6.771, 6.863, 9.37], [0.436, 9.876, 9.69], [4.376, 0.198, 10.613], [6.661, 10.413, 9.526], [10.748, 1.045, 9.95], [8.323, 4.707, 10.701], [10.33, 5.047, 10.647], [8.815, 1.725, 10.205], [2.212, 10.05, 10.709], [2.131, 3.819, 9.194], [6.489, 1.75, 11.016], [7.939, 8.663, 10.847], [3.029, 8.162, 10.202], [10.184, 8.55, 10.732], [6.107, 6.163, 12.262], [7.588, 6.586, 11.143], [7.639, 10.957, 11.13], [4.833, 1.48, 12.054], [1.601, 1.145, 10.983], [9.608, 10.475, 11.28], [1.043, 5.045, 11.638], [1.776, 3.151, 11.174], [9.577, 6.771, 11.616], [3.44, 5.503, 10.76], [0.981, 8.602, 11.791], [1.961, 6.847, 11.317], [2.889, 3.233, 13.67], [3.337, 6.699, 13.62], [6.761, -0.308, 13.394], [3.261, -0.313, 13.353], [10.456, 2.869, 12.852], [6.258, 3.283, 13.639]], "held_atoms": [0, 1, 2, 3, 4, 5, 6, 7, 8, 9, 10, 11, 12, 13, 14, 15, 16, 17, 18, 19, 20, 21, 22, 23, 24, 25, 26, 27, 28, 29, 30, 31, 32, 33, 34, 35, 36, 37, 38, 39, 40, 41, 42, 43, 44, 45, 46, 47, 48], "kicked_atoms": [63], "direction_of_the_kick": [0, 0, 1], "moves_of_over_0.2_Å_by_the_end_of_the_trial_at_23.91_eV": {"O 52": [-0.3, -0.09, 0.18], "O 54": [-0.08, -0.02, -0.3], "O 58": [-0.2, -0.01, 0.06], "O 59": [-0.39, -0.16, 1.15], "O 61": [-0.18, 0.13, 0.08], "O 62": [0.16, -0.15, -0.01], "Hf 63": [-0.71, 1.49, 7.51], "O 67": [0.03, -0.04, 0.23], "Hf 68": [-0.08, 0.09, 0.19], "O 71": [-0.09, 0.12, 0.23], "O 73": [-0.06, -0.24, 0.04], "O 74": [-0.07, 0.16, 0.3], "O 78": [-0.47, 1.15, 6.59], "Hf 80": [-0.11, 0.22, 0.24], "Hf 81": [-0.06, -0.07, 0.24], "O 83": [-0.11, 0.05, 0.19], "O 84": [-0.16, 0.13, 0.26], "O 87": [-0.18, -0.26, -0.3], "Hf 89": [0.16, -0.24, -0.14], "Br 90": [-0.26, 4.44, 3.88], "Br 91": [0.48, -0.15, 8.76], "Br 92": [0.15, 0.06, 0.23], "Br 93": [-0.2, -0.06, -0.06], "Br 94": [0.72, -0.15, 0.31], "Br 95": [-0.71, -0.23, 1.95]}}, "run_times": ["r²SCAN relaxation in VASP (96 atoms): 803 s on 16 vCPUs (AMD EPYC).", "single point in VASP (r²SCAN), 7 runs (91 to 96 atoms): 146 to 1,220 s each on 16 vCPUs (AMD EPYC, Intel Xeon).", "single points of a free atom or molecule in VASP, in several spin states (r²SCAN), 4 runs (1 to 5 atoms): 196 to 1,027 s each on 16 vCPUs (AMD EPYC, Intel Xeon).", "a leg of a r²SCAN trajectory in VASP, 27 runs (96 atoms): 2,135 to 7,162 s each on 16 vCPUs (AMD EPYC, Intel Xeon).", "single points in VASP (r²SCAN, r²SCAN+rVV10, PBEsol, RPBE), 2 runs (95 to 96 atoms): 312 to 1,027 s each on 16 vCPUs (AMD EPYC, Intel Xeon).", "single points of a free atom or molecule in VASP, in several spin states (r²SCAN, r²SCAN+rVV10, PBEsol, RPBE) (1 atoms): 642 s on 16 vCPUs (AMD EPYC).", "r²SCAN single point in VASP, with Bader's charges by critic2 (96 atoms): 262 s on 16 vCPUs (AMD EPYC).", "single points in VASP (r²SCAN, HSE06), 2 runs (95 to 96 atoms): 885 to 4,864 s each on 16 vCPUs (AMD EPYC).", "single points of a free atom or molecule in VASP, in several spin states (r²SCAN, HSE06) (1 atoms): 798 s on 16 vCPUs (Intel Xeon)."]}